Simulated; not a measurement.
{"material": "amorphous Al₅₀Si₅₀ oxide", "family": "silicate, aluminate and oxynitride glasses", "design": {"Al": 50, "Mg": 0, "Sr": 0, "La": 0, "Y": 0, "Sc": 0, "Ta": 0, "Ti": 0, "nitrogen": 0}, "nominal_atomic_percent": {"Al": 18.18, "Si": 18.18, "O": 63.64}, "method": "A learned potential (a NEP fitted to r²SCAN) cooled 16 melts of about 402 atoms from 3700 K at 7 K/ps in LAMMPS. Anions were kept from pairing in the melts, and any percentage of N in the name is of the anions. The densities and neighbours are the potential's, at 300 K, over the 16 that stayed amorphous. The mean coordination counts the anions around a cation, which lie within 2.4 Å of Al and 2.1 Å of Si. The neighbours are counted in the same way. The rest are means over small cells, which the potential quenched faster. r²SCAN in the DFT code relaxed the atoms without spin, in a cell whose volume the potential had set, and HSE06 was run on the result. A gap lies between a cell's highest filled and lowest empty levels at Γ, so tail and defect states count. The formation energy is from the elements' crystals and O₂ and N₂ molecules, with no correction. The quench is many orders of magnitude faster than any real melt's, and the glass has no hydrogen or pores, so a deposited film may be denser or lighter. This composition may crystallise or unmix when it is really melted.", "check_against_measurements": {"summary": "This method's density was compared with 56 measurements on bulk silicate, aluminate and oxynitride glasses, of which 23 were new after the potential's last refit. It was 4% low on average and 11% low at worst, in the only glass with Ta, and a change between two glasses was off by 3.7% (root mean square). Only one glass had Ti, and every one with nitrogen also had Mg, Sr, Sc, Y or La. The number density is the same quantity over the known mean mass, so it has the same errors. No deposited film was compared, and nor was any gap, formation energy or coordination number.", "properties": {"density": {"bar": "met", "least_change_taken_as_resolved": "8%"}, "number density": {"bar": "met", "least_change_taken_as_resolved": "8%"}}}, "density_g_per_cm3": {"mean": 2.465, "standard_error": 0.01}, "atoms_per_nm3": {"mean": 73.51, "standard_error": 0.294}, "mean_coordination": {"mean": 4.15, "standard_error": 0.009}, "formation_energy_ev_per_atom": {"mean": -2.982, "standard_error": 0.005}, "r2scan_gap_ev": {"mean": 4.55, "standard_error": 0.051}, "hse06_gap_ev": {"mean": 5.655, "standard_error": 0.054}, "each_glass_density_g_per_cm3": [2.451, 2.475, 2.474, 2.511, 2.422, 2.432, 2.469, 2.478, 2.448, 2.435, 2.474, 2.483, 2.496, 2.449, 2.385, 2.557], "neighbours": {"Al": {"O": {"number": 4.293, "distance_angstrom": 1.811}}, "Si": {"O": {"number": 4.008, "distance_angstrom": 1.631}}}, "small_cells": {"asked": 6, "relaxed": 6, "with_hse06": 6, "whose_relaxation_ended_early": 0, "with_crystalline_order": 0}, "run_times": ["a learned potential's quench at 7 K/ps in LAMMPS, 4 melts to a run, 4 runs (399 to 404 atoms): 4,184 to 4,229 s each on 4 vCPUs (AMD EPYC).", "a learned potential's quench of 6 small cells in LAMMPS (77 atoms): 222 s on 4 vCPUs (AMD EPYC).", "r²SCAN relaxation, 6 runs (77 atoms): 13 to 44 s each on 16 vCPUs (AMD EPYC).", "r²SCAN single point, 6 runs (77 atoms): 6 to 14 s each on 16 vCPUs (AMD EPYC, Intel Xeon).", "HSE06 single point, 6 runs (77 atoms): 20 to 66 s each on 16 vCPUs (AMD EPYC)."]}